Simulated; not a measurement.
{"formula": "Pd3Au8", "space_group": "C2/m", "property": "Bader charges", "method": {"name": "r²SCAN, with Bader's analysis of the density", "program": "our DFT code", "known_error": "In our tests on over 100 crystals, our DFT code's and VASP's mean charges of an element differed by 0.01 e in the median, and by about 0.3 e at most, in perchlorates, where our DFT code's match a calculation with all the electrons."}, "notes": ["A Bader charge is not an oxidation state: in a salt it's usually smaller, and in an alloy it also counts how the atoms share the space.", "Our own script averages the atoms' charges, and gives any maximum of the density on a bond between two like atoms of a non-metal or metalloid to those atoms.", "Electrons between the atoms, as in an electride, count as an atom's unless the density has a maximum there.", "The values leave out spin–orbit coupling."], "structure": {"cell": {"a": 9.023, "b": 4.088, "c": 10.351, "beta": 105.21}, "sites": [["Pd", "2a", 0, 0, 0], ["Pd", "4i", 0.0924, 0, 0.6355], ["Au", "4i", 0.1801, 0, 0.2733], ["Au", "4i", 0.2734, 0, 0.9089], ["Au", "4i", 0.3654, 0, 0.5447], ["Au", "4i", 0.4532, 0, 0.1826]], "relaxed_in": "r²SCAN", "starting_structure": "a calculated one from the Alexandria database"}, "values": {"mean_charges_e": {"Pd": 0.09, "Au": -0.03}, "mean_basin_volumes_Å3": {"Pd": 15.3, "Au": 17.3}}, "ground_state": {"method": "r²SCAN", "program": "our DFT code", "energy_above_hull_meV_per_atom": 0, "magnetic_order": "none"}, "run_times": {"this_property": ["Our DFT code, r²SCAN single point with Bader charges (11 atoms, 540 k-points): 44 s on 16 vCPUs (AMD EPYC)."]}}